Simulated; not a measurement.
{"formula": "Ba(N3)2", "space_group": "P2_1/m", "property": "the electronic and static permittivities, Born charges and optical vibrations at Γ", "method": {"name": "a repeat of the dielectric response, starting from the crystal as relaxed in r²SCAN", "program": "VASP 6.6.1", "run_in": "r²SCAN", "the_first_calculation_was_run_in": "r²SCAN", "as_run": ["VASP calculated the response to a field from finite fields, and the vibrations at Γ from displacements in r²SCAN, for the crystal as our DFT code relaxed it."], "by_quantity": ["birefringence: r²SCAN, of the electrons alone, at long wavelengths; in size", "refractive index: r²SCAN, of the electrons alone, at long wavelengths"], "the_first_calculation_in_general": "Perturbation theory gives the electronic permittivity and, except in most magnets, the Born charges. Where it can't take the ground state's functional, another stands in. Harmonic vibrations give the ions' part. Against measurements, r²SCAN's electronic permittivity was typically 5% off (HSE06's 2%), at worst 31% high or 66% low, and the top frequency 3%. Across 120 crystals, r²SCAN's static permittivity was typically 4% off below 20, and 21% above. Our DFT code gives the electrons' response and force constants. A repeat uses VASP. Our own scripts take slopes where runs give only forces or Berry phases, impose symmetry and sum rules, find the modes, and apply Gonze and Lee's formulas.", "caveats": ["VASP's response to a field is on a fixed k-mesh, and unlike our DFT code's has no test of its own error."]}, "notes": ["VASP calculated the response to a field from finite fields, and the vibrations at Γ from displacements in r²SCAN, for the crystal as our DFT code relaxed it.", "VASP's response to a field is on a fixed k-mesh, and unlike our DFT code's has no test of its own error. We set its finite fields up to 2.5 times as strong as those from which VASP warns of tunnelling."], "structure": {"cell": {"a": 5.451, "b": 4.389, "c": 9.634, "beta": 99.24}, "sites": [["Ba", "2e", 0.1722, 0.25, 0.2175], ["N", "2e", 0.1386, 0.25, 0.9032], ["N", "2e", 0.3508, 0.25, 0.8922], ["N", "2e", 0.5615, 0.25, 0.8837], ["N", "2e", 0.7088, 0.25, 0.3341], ["N", "2e", 0.7421, 0.25, 0.4575], ["N", "2e", 0.775, 0.25, 0.5811]], "relaxed_in": "r²SCAN", "starting_structure": "a measured one from the Crystallography Open Database"}, "values": {"electronic_permittivity": 2.93, "static_permittivity": 6.9, "refractive_index": 1.711, "birefringence": 0.309, "lowest_optical_vibration_at_Γ_in_cm⁻¹": 44, "highest_vibration_at_Γ_without_the_longitudinal_shift_in_cm⁻¹": 2235, "highest_vibration_at_Γ_with_the_longitudinal_shift_in_cm⁻¹": 2277}, "notes_on_the_results": {"notes": ["Electronic permittivity ε∞, with the ions held: 2.35 along b, and from 3.04 to 3.39 in the plane of a and c, with a mean of 2.93. Well below the gap and above the vibrations, the mean gives a refractive index of 1.711, and the birefringence is 0.309.", "Born charges in e, as means over directions, with their range over an element's sites: Ba +2.87, N −1.54 to +1.35.", "Static permittivity, with the ions free and the cell held: 5.30 along b, and from 7.34 to 8.06 in the plane of a and c, with a mean of 6.90. Of the 3.97 that the ions add to the mean, 1.22 comes from the vibration at 144 cm⁻¹ (kinetic energy 70% N and 30% Ba), 1.21 from that at 121 cm⁻¹ (66% N and 34% Ba) and 0.48 from that at 117 cm⁻¹ (81% N and 19% Ba). The lowest vibration that adds 0.1 or more is at 105 cm⁻¹ (95% N), and adds 0.14. The polar vibrations' mean frequency, weighted by what each adds and taken over inverse squares, is 136 cm⁻¹.", "Optical vibrations at Γ, without the longitudinal shift, run from 44 to 2235 cm⁻¹, and number 39. The lowest one's kinetic energy is 73% Ba and 27% N, and the highest one's 100% N. With the field that a long polar wave brings, the highest frequency in any direction is 2277 cm⁻¹."]}, "run_times": {"this_calculation": ["VASP, r²SCAN finite-field permittivity and Born charges with their ground state (14 atoms, 40 k-points): 9.9 min on 16 vCPUs (AMD EPYC).", "VASP, r²SCAN forces in one displaced cell for Γ phonons, 28 runs (14 atoms, 48 k-points): 48 s to 2.0 min each on 16 vCPUs, summing to 35 min.", "Together these used 12 vCPU-hours."]}}